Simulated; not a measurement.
{"formula": "V2Ni3Pd", "space_group": "Pmm2", "property": "a calculation that gave no result", "of": {"calculation": "the spins' linear response", "settings": {"transition": "Curie", "functional": "r2SCAN"}}, "method": {"name": "the spins' linear response, for the crystal as relaxed in r²SCAN", "program": "dft"}, "caution": "The crystal's structure or ground state is in some doubt; see the notes after the results.", "structure": {"cell": {"a": 2.612, "b": 3.505, "c": 7.817}, "sites": [["V", "1a", 0, 0, 0], ["V", "1d", 0.5, 0.5, 0.4737], ["Ni", "1a", 0, 0, 0.3116], ["Ni", "1a", 0, 0, 0.6297], ["Ni", "1d", 0.5, 0.5, 0.1573], ["Pd", "1d", 0.5, 0.5, 0.8163]], "relaxed_in": "r²SCAN", "starting_structure": "a calculated one from the Open Quantum Materials Database"}, "ground_state": {"method": "r²SCAN", "program": "dft", "energy_above_hull_meV_per_atom": 37, "magnetic_order": "ferromagnetic", "kind_of_order_is_decided_in_this_method": false}, "notes_on_the_results": {"notes": ["The calculation in r²SCAN gave no ordering temperature. In this calculation the moments die, so there is nothing to couple.", "The remaining notes are on the crystal's structure and ground state.", "The magnetic order is undecided, since the lowest states are too close to rank with confidence. DFT often gives a metal weak moments that the real one lacks, so this one's may not be real."]}, "run_times": {"this_calculation": ["r²SCAN single point (6 atoms, 210 k-points, spin-polarised, light settings): 14 s on 4 vCPUs (AMD EPYC)."]}}